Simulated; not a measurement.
{"reaction": "BCl3(NH3) → BCl3 + NH3", "what": "Loss of NH3 from amminetrichloroboron as a neutral molecule, in the gas", "ligands": {"NH3": "ammine"}, "about": "Each species is calculated as one uncharged molecule in vacuum, in its lowest form found, whatever its form in a real solid, liquid or vapour. Molecules are chosen to fill series, and some have never been made.", "series": ["Loss of NH3 from MCl3(NH3) as a neutral molecule, in the gas", "Loss of L from BCl3L as a neutral molecule, in the gas", "Loss of NH3 from B(NH3)Z3 as a neutral molecule, in the gas"], "method": {"program": "The DFT code, in Gaussian basis sets, with all electrons and scalar relativity (X2C).", "structures": "Shapes, conformers and spins were searched with the learned potential OrbMol-v2. The lowest few of each spin were then relaxed in PBE0-D3(BJ), which also gave the harmonic vibrations. That used x2c-TZVPPall on C and H, and the energies' basis on other atoms.", "energies": "Single points on those structures, each with a search for lower electronic states, in x2c-TZVPPall (quadruple zeta from K on) with added diffuse functions, and with no counterpoise correction. Open shells are unrestricted, and so is a singlet where that lowers it. Each species has the spin that is lowest in ωB97M-V, which is the main method. ωB97M(2) is a double hybrid.", "CCSD(T)": "On restricted Hartree–Fock orbitals, in x2c-TZVPPall, plus MP2's change on going to x2c-QZVPPall with added diffuse functions. Hf to Hg instead have cc-pwCVTZ-PP and cc-pwCVQZ-PP, with core potentials. The valence is correlated, with any shells just under it, and the rest is frozen. It isn't extrapolated to a complete basis.", "thermal_terms": "An ideal gas at 1 bar, of rigid rotors with PBE0-D3(BJ)'s unscaled harmonic vibrations. The entropy of modes under about 100 cm⁻¹ is damped by Grimme's formula. Only one conformer counts, so entropies and free energies of floppy molecules are rough. All the methods share these terms, and the spin–orbit shift.", "charges_and_bond_orders": "Intrinsic charges and spin populations come from the DFT code's own form of intrinsic atomic orbitals, and bond orders are Wiberg–Mayer indices in similar orbitals.", "spin_orbit_coupling": "Only degenerate radicals' first-order lowering is counted, from their PBE0 orbitals, or for a free atom from the DFT code's built-in PBE atom."}, "check_against_measurements": "On 25 measured binding enthalpies of neutral ligands (mostly CO on transition metals, and amines and ethers on group 13), ωB97M-V is off by a mean of 13 kJ/mol (12%), and misses the marks that were set beforehand. Its changes between like molecules are 52% off, and 23 of the 27 clear ones have the right sign. The other methods' mean errors are PBE0-D3(BJ) 14% (a miss), r²SCAN-D4 17% (a miss), ωB97M(2) 27% (a miss), CCSD(T) 9.9% on 18. CCSD(T)'s leaves out 2 cases with a free Cu atom or opposed spins, withheld by a rule made after this check showed that such values can be far off.", "check_of_the_search": "Of 139 random reactions that were searched again, with 2.5 times the effort and other random starts, 0 of 263 species and 2 of 32 saddles came out over 4 kJ/mol lower. The largest fall in a barrier was 41 kJ/mol (13%). The reaction enthalpies moved by a mean of 0.1 kJ/mol (0.04%). That leaves out 1 whose repeat hadn't ended.", "products_less_reactants": {"enthalpy_at_298_K_kJ_per_mol": {"ωB97M-V": 100.4, "PBE0-D3(BJ)": 104.9, "r²SCAN-D4": 97.6, "ωB97M(2)": 100.8, "CCSD(T)": 99.2}, "agreement": "The 5 values agree on its sign. They span 7 kJ/mol, or 7% of ωB97M-V's.", "its_parts_kJ_per_mol": {"ωB97M-V electronic energy": 113.0, "spin–orbit shift": 0.0, "PBE0-D3(BJ) zero-point energy": -17.2, "heating to 298 K": 4.7}, "PBE0-D3(BJ)_entropy_at_298_K_J_per_mol_K": 151, "ωB97M-V_Gibbs_energy_at_1_bar_kJ_per_mol": {"298 K": 55, "500 K": 25, "700 K": -5}, "D3(BJ)_dispersion's_part_of_PBE0's_value_kJ_per_mol": 9.3}, "the_broken_bond_in_PBE0-D3(BJ)": {"ligand": "NH3", "distances_Å": {"B–N": 1.612}, "bond_order": 0.71, "relaxed_force_constant_N_per_m": 218, "ligand's_intrinsic_charge_e": 0.48, "ligand's_Bader_charge_e": 0.09, "electronic_energy_to_part_the_unrelaxed_fragments_kJ_per_mol": 216, "their_relaxation_afterwards_kJ_per_mol": {"the rest": -98, "the ligand": -1}}, "ceilings_on_the_rate": {"method": "A rough ceiling, as no path was searched: the equilibrium constant, times the rate at which the two products would rejoin if every collision of hard spheres 5 Å across did so, and at most kT/h. A barrier to rejoining, a change of spin or the need to line up makes the real rate lower, perhaps by powers of ten. It's the forward rate alone, in the high-pressure limit, so a small molecule at a reactor's pressure can be far slower, and a surface far faster. The rates aren't checked against measurements, and an error of 10 kJ/mol changes one 8-fold at 300 °C. The methods share their entropies, whose error can be tenfold too, and isn't in the spread.", "200 °C": {"log10_of_the_rate_per_s": {"ωB97M-V": 6.8, "PBE0-D3(BJ)": 6.3, "r²SCAN-D4": 7.1, "ωB97M(2)": 6.8, "CCSD(T)": 6.9}, "spread_across_methods_in_powers_of_ten": 0.8, "in_ωB97M-V": {"set_by": "the products' parting", "ΔH_kJ_per_mol": 100, "log10_of_the_prefactor_of_exp(−ΔH/RT)_per_s": 17.8}}, "300 °C": {"log10_of_the_rate_per_s": {"ωB97M-V": 8.7, "PBE0-D3(BJ)": 8.3, "r²SCAN-D4": 8.9, "ωB97M(2)": 8.6, "CCSD(T)": 8.8}, "spread_across_methods_in_powers_of_ten": 0.7, "in_ωB97M-V": {"set_by": "the products' parting", "ΔH_kJ_per_mol": 99, "log10_of_the_prefactor_of_exp(−ΔH/RT)_per_s": 17.7}}, "400 °C": {"log10_of_the_rate_per_s": {"ωB97M-V": 10.0, "PBE0-D3(BJ)": 9.6, "r²SCAN-D4": 10.2, "ωB97M(2)": 10.0, "CCSD(T)": 10.1}, "spread_across_methods_in_powers_of_ten": 0.6, "in_ωB97M-V": {"set_by": "the products' parting", "ΔH_kJ_per_mol": 98, "log10_of_the_prefactor_of_exp(−ΔH/RT)_per_s": 17.6}}}, "species": [{"species": "BCl3(NH3)", "name": "amminetrichloroboron", "formula": "H3BCl3N", "spin": "singlet", "starts_relaxed": {"by the learned potential": 32, "by DFT, until clearly higher": 3}, "in_PBE0-D3(BJ)": {"bonds_to_the_centre": [{"ligand": "Cl", "count": 3, "distances_Å": {"B–Cl": 1.828}, "bond_order": 0.98, "relaxed_force_constant_N_per_m": 238, "ligand's_intrinsic_charge_e": -0.21}, {"ligand": "NH3", "count": 1, "distances_Å": {"B–N": 1.612}, "bond_order": 0.71, "relaxed_force_constant_N_per_m": 218, "ligand's_intrinsic_charge_e": 0.48}], "angles_degrees": {"Cl–B–Cl": [113], "Cl–B–N": [105]}, "centre's_charge_e": {"intrinsic": 0.15, "Bader": 2.06}, "dipole_moment_D": 5.99, "highest_filled_level_eV": -8.08, "orbital_gap_eV": 7.05, "zero_point_energy_kJ_per_mol": 128.0, "entropy_at_298_K_J_per_mol_K": 331, "strongest_harmonic_infrared_bands_[cm⁻¹,km/mol]": [[698, 222], [801, 66], [987, 358], [1374, 208], [3581, 93]], "atoms_Å": "B 0.000 0.000 0.000; Cl -1.665 -0.701 -0.279; Cl 0.778 -0.567 1.554; Cl 1.098 -0.137 -1.454; N -0.238 1.581 0.203; H -0.846 1.738 1.002; H 0.651 2.046 0.364; H -0.673 1.974 -0.628"}}, {"species": "BCl3", "name": "boron trichloride", "formula": "BCl3", "spin": "singlet", "starts_relaxed": {"by the learned potential": 16, "by DFT, until clearly higher": 3}, "in_PBE0-D3(BJ)": {"bonds_to_the_centre": [{"ligand": "Cl", "count": 3, "distances_Å": {"B–Cl": 1.737}, "bond_order": 1.21, "relaxed_force_constant_N_per_m": 364, "ligand's_intrinsic_charge_e": -0.05}], "angles_degrees": {"Cl–B–Cl": [120]}, "centre's_charge_e": {"intrinsic": 0.14, "Bader": 2.07}, "dipole_moment_D": 0.0, "highest_filled_level_eV": -9.11, "orbital_gap_eV": 7.33, "zero_point_energy_kJ_per_mol": 20.2, "entropy_at_298_K_J_per_mol_K": 290, "strongest_harmonic_infrared_bands_[cm⁻¹,km/mol]": [[252, 1], [456, 4], [973, 698]], "atoms_Å": "B 0.000 0.000 0.000; Cl 0.455 -1.062 -1.298; Cl -0.005 1.720 -0.246; Cl -0.449 -0.658 1.544"}}, {"species": "NH3", "name": "ammonia", "formula": "H3N", "smiles": "N", "spin": "singlet"}], "run_times": ["search over shapes, conformers and spins, with the learned potential OrbMol-v2, 3 runs (4 to 8 atoms): 11 to 43 s each on 4 vCPUs (AMD EPYC).", "PBE0-D3(BJ) relaxations and vibrations, in the DFT code, 3 runs (4 to 8 atoms): 7 to 228 s each on 4 vCPUs (AMD EPYC).", "single points in four functionals, with PBE0's charges and bond orders, in the DFT code, 3 runs (4 to 8 atoms): 14 to 61 s each on 4 vCPUs (AMD EPYC).", "CCSD(T) in a triple-zeta basis, and MP2 in a quadruple-zeta one, in the DFT code, 2 runs (4 to 8 atoms): 7 to 103 s each on 8 vCPUs (AMD EPYC, Intel Xeon).", "CCSD(T) in a triple-zeta basis, and MP2 in a quadruple-zeta one, in the DFT code (4 atoms): 3 s on 4 vCPUs (AMD EPYC).", "PBE0-D3(BJ) single points of the two unrelaxed fragments, in the DFT code (4 atoms): 7 s on 4 vCPUs (AMD EPYC)."]}